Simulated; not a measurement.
{"formula": "Tl2SrO4", "space_group": "Pnma", "property": "electric field gradients and quadrupole couplings", "method": {"name": "r²SCAN", "program": "our DFT code", "known_error": "In our tests on 74 crystals, 83 quadrupole couplings of various elements lay typically 10% from the measured ones, and within 25% four times in five, though small ones can be far off."}, "notes": ["The gradients are for atoms at rest. Vzz is the tensor's principal value of largest size. A coupling is the size of eQVzz/h, for the isotope's tabulated quadrupole moment Q (Stone, IAEA, INDC(NDS)-0833, 2021). A site's number counts its element's sites in the structure's order.", "Spin–orbit coupling is left out, which can move the gradients at and beside Tl. In our tests it moved some heavy elements' by next to nothing, and Bi's in Bi₂Se₃ by over half.", "We haven't compared a gradient at Tl1 and Tl2 with measurement, so the known error doesn't cover it."], "caution": "The crystal's structure or ground state is in some doubt; see the notes after the results.", "structure": {"cell": {"a": 10.076, "b": 3.43, "c": 11.767}, "sites": [["Tl", "4c", 0.0769, 0.25, 0.3907], ["Tl", "4c", 0.0789, 0.25, 0.8917], ["Sr", "4c", 0.246, 0.25, 0.1514], ["O", "4c", 0.0864, 0.25, 0.5745], ["O", "4c", 0.2883, 0.25, 0.8211], ["O", "4c", 0.3748, 0.25, 0.5233], ["O", "4c", 0.4817, 0.25, 0.2795]], "relaxed_in": "r²SCAN", "starting_structure": "a measured one from the Crystallography Open Database"}, "values": {"sites": {"Tl1": {"Vzz_1e21_V_per_m2": -23.5, "asymmetry": 0.24}, "Tl2": {"Vzz_1e21_V_per_m2": 7.84, "asymmetry": 0.32}, "Sr": {"Vzz_1e21_V_per_m2": 1.92, "asymmetry": 0.07, "isotope": "87Sr", "quadrupole_coupling_size_MHz": 14.2, "highest_NQR_line_MHz": 2.36}, "O1": {"Vzz_1e21_V_per_m2": 6.21, "asymmetry": 0.26, "Vzz_axis": "at 13° to its shortest bond (to Tl)", "isotope": "17O", "quadrupole_coupling_size_MHz": 3.84, "highest_NQR_line_MHz": 1.14}, "O2": {"Vzz_1e21_V_per_m2": -4.56, "asymmetry": 0.43, "Vzz_axis": "along c", "isotope": "17O", "quadrupole_coupling_size_MHz": 2.83, "highest_NQR_line_MHz": 0.819}, "O3": {"Vzz_1e21_V_per_m2": -2.9, "asymmetry": 0.4, "Vzz_axis": "at 58° to its shortest bond (to Tl)", "isotope": "17O", "quadrupole_coupling_size_MHz": 1.8, "highest_NQR_line_MHz": 0.524}, "O4": {"Vzz_1e21_V_per_m2": -8.37, "asymmetry": 0.63, "Vzz_axis": "at 87° to its shortest bond (to Tl)", "isotope": "17O", "quadrupole_coupling_size_MHz": 5.18, "highest_NQR_line_MHz": 1.46}}}, "ground_state": {"method": "r²SCAN", "program": "our DFT code", "energy_above_hull_meV_per_atom": 0, "magnetic_order": "none"}, "notes_on_the_results": {"notes": ["By Löwdin's projections, O1's p orbital along the axis of Vzz holds 1.54 electrons, and the two across it 1.69 each on average; O2's p orbital along the axis of Vzz holds 1.72 electrons, and the two across it 1.60 each on average; O4's p orbital along the axis of Vzz holds 1.79 electrons, and the two across it 1.57 each on average. These counts move charge from anions to cations, so they compare only between sites with like neighbours, and to about 0.03 electron. In our tests such counts followed large changes of a gradient, but not always those of about 10%.", "The remaining notes are on the crystal's structure and ground state.", "Only estimates put some other structures of this formula higher, so one may still be lower. They rest partly on a stored DFT result in ABINIT's r²SCAN, shifted by a fit to the scale of our DFT code's r²SCAN, and partly on a structure that a learned potential relaxed, and DFT didn't.", "In r²SCAN, a gap as narrow as this crystal's is often half the real one, or less."]}, "run_times": {"this_property": ["Our DFT code, r²SCAN single point with electric field gradients (28 atoms, 96 k-points): 21 s on 16 vCPUs (AMD EPYC).", "Our DFT code, r²SCAN single point (28 atoms, 96 k-points): 19 s on 16 vCPUs (AMD EPYC).", "Together these used 11 vCPU-minutes."]}}